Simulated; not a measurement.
{"formula": "Sr3Ga2S6", "space_group": "C2/c", "property": "spin–orbit splittings at the band edges", "method": {"name": "r²SCAN with spin–orbit coupling", "program": "dft", "known_error": "In our tests on 11 semiconductors with no atom heavier than tellurium, r²SCAN's split-off energies were typically 5% under the measured ones (in Carrier and Wei, arXiv:cond-mat/0403409), while its gaps are usually too narrow, and its spin splittings have had only one test against measurement (Sakano et al., arXiv:1205.3005)."}, "notes": ["The bands, and so the gap, were made self-consistent with spin–orbit coupling, with no atom moved.", "The crystal has an inversion, which with time reversal keeps every level twofold, so no band's spins are split.", "The remaining notes are on the crystal's structure and ground state.", "The gap in r²SCAN is typically 20 to 30% too narrow, by our tests."], "values": {"r²SCAN_gap_without_the_coupling_eV": 3.33, "r²SCAN_gap_with_the_coupling_eV": 3.33, "valence_top_at": "Γ", "conduction_bottom_at": "Γ", "valence_spin_splitting_meV": 0, "valence_spin_splitting_coefficient_α_eV_Å": 0, "conduction_spin_splitting_meV": 0, "conduction_spin_splitting_coefficient_α_eV_Å": 0}, "structure": {"cell": {"a": 8.843, "b": 13.969, "c": 8.815, "beta": 90.31}, "sites": [["Sr", "4e", 0, 0.032, 0.25], ["Sr", "8f", 0.0962, 0.3643, 0.0042], ["Ga", "8f", 0.1819, 0.1615, 0.569], ["S", "8f", 0.0665, 0.139, 0.9672], ["S", "8f", 0.1768, 0.4529, 0.3257], ["S", "8f", 0.2093, 0.3118, 0.6691]], "relaxed_in": "r²SCAN", "starting_structure": "a guess, made by putting other elements into another crystal's structure, and relaxing or resizing it with learned potentials"}, "ground_state": {"method": "r²SCAN", "program": "dft", "energy_above_hull_meV_per_atom": 52, "magnetic_order": "none"}, "notes_on_the_results": {"notes": ["Without the coupling, neither edge is a threefold level that lies clear of the other bands, so no split-off energy is given."]}, "run_times": {"this_property": ["r²SCAN+SOC single point with band energies (22 atoms, 16 k-points, with a search for the band edges over many further k-points): 37 s on 16 vCPUs (AMD EPYC)."]}}